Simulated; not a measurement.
{"formula": "USi3", "space_group": "Pm-3m", "property": "plasma frequency and Fermi velocity", "method": {"name": "r²SCAN", "program": "The DFT code and BoltzTraP2 26.3.1", "known_error": "In our tests on 28 metals, its plasma frequencies missed the measured ones by 13% in the median and were mostly too high, most of all in the magnets Fe and FeSn, at 1.7 and 2.6 times the measured."}, "notes": ["BoltzTraP2 interpolated the bands from 2465 irreducible k-points. The sums over the Fermi surface are at 300 K, without spin–orbit coupling, averaged over magnetic domains. The plasma frequency is Drude's, unscreened. All electrons are taken to have one mean free path λ, which isn't calculated. Correlations that make electrons heavier are left out.", "In reality an actinide's 5f bands are much changed by spin–orbit coupling and by correlation, which are left out, so these figures are only a rough guide wherever those bands reach the Fermi level.", "These are the figures of the magnetic order that is given, and can change much with that order.", "The remaining notes are on the crystal's structure and ground state.", "A partly filled 5f shell has several states in r²SCAN, and a calculation can end in one that is up to 0.1 eV per atom above the lowest, with another gap and another ranking of the magnetic orders. In our tests, r²SCAN's volumes for metals with moments on uranium ran from 4% too small to 7% too large.", "DFT can miss strong correlation in the 5f bands of uranium, so the real states at the Fermi level may be quite different."], "caution": "The crystal's structure or ground state is in some doubt; see the notes after the results.", "structure": {"cell": {"a": 4.026}, "sites": [["U", "1a", 0, 0, 0], ["Si", "3c", 0, 0.5, 0.5]], "relaxed_in": "r²SCAN", "starting_structure": "a measured one from the Crystallography Open Database"}, "values": {"plasma_frequency_eV": 5.41, "rms_fermi_velocity_1e5_m_per_s": 6.36, "resistivity_times_mean_free_path_1e-16_ohm_m2": 11.8}, "ground_state": {"method": "r²SCAN", "program": "dft", "energy_above_hull_meV_per_atom": 13, "magnetic_order": "antiferromagnetic"}, "notes_on_the_results": {"notes": ["On their own k-mesh, these sums have 0.45 states per eV and atom at the Fermi level.", "The remaining notes are on the crystal's structure and ground state.", "The ground state's moments on uranium are the spins alone, without the orbital moments that spin–orbit coupling brings. The real moments on uranium, and their order, may be quite different, and in many such metals they vanish.", "Only some starts reach its moments, and DFT often gives such a metal moments that the real one lacks, so this one's may not be real.", "In its magnetic order, a distortion strains the crystal by up to 0.7%, which is averaged out in the structure that is given.", "Spin–orbit coupling takes the ground state's density of states at the Fermi level from 0.46 to 0.72 per eV per atom. So large a change may come from a sharp peak, and is then unreliable.", "Spin–orbit coupling takes the ground state's largest spin moment from 1.10 to 0.72 μB."]}, "run_times": {"this_property": ["r²SCAN single point with band energies, 11 runs (8 atoms, 648 k-points, spin-polarised): from 14 s (bands at 65 k-points) to 37 s (bands at 999 k-points) on 16 vCPUs (AMD EPYC), summing to 4.3 min.", "BoltzTraP2, band interpolation and Boltzmann transport, 5 runs (8 atoms, 16 bands): from 10 s (65 irreducible k-points) to 74 s (2,465 irreducible k-points) on 4 vCPUs (Intel Xeon), summing to 2.5 min.", "Together these used 80 vCPU-minutes."]}}